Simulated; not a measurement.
{"formula": "C4H7CuNO5", "space_group": "P2_1/c", "property": "orbital make-up of the electronic states", "method": {"name": "r²SCAN+rVV10, with Löwdin's projections of the states", "program": "our DFT code", "known_error": "In our tests on 61 crystals, our DFT code and VASP agreed within 0.05 eV on a centre and 1 point on a share nine times in ten, but another choice of orbitals often changes a share by 10 to 60% of itself, and typically moves a centre by 0.1 eV, or by 0.3 for an early metal's d and 0.7 for a metal's p."}, "notes": ["Our DFT code projects the states on free atoms' orbitals, made orthogonal by Löwdin's method, and our own script averages over energy, so counts and shares are approximate.", "A shell's centre is the mean energy of the middle 80% of its filled states, over all its element's atoms, and its marks are the means around their 10% and 90% points. Its count includes its share of the bonds, so a formally empty shell has one too.", "What a shell has below the lowest energy that is counted, as in the 2s bands of N, O and F, is left out, so its count can be short.", "Energies are from the valence-band top, and states are counted down to −12 eV. A shell may have gaps between its marks, so its centre is a mean and needn't be a level. Weight in a distant band can pull a mark far out, and the centre too.", "The shares of the highest filled and the lowest empty state are means over any states that are degenerate with them. Those within 0.3 eV can differ, since a flatter band nearby can outweigh that state.", "The rest of the states lies in shells that aren't named, such as most elements' outer s, or in no orbital, as between the atoms. Most metals' empty p shells aren't projected on, so their neighbours' counts and shares take in part of that weight.", "The remaining notes are on the crystal's structure and ground state.", "r²SCAN binds monovalent Cu in oxides too weakly against divalent Cu and the metal, by about 0.1 eV for each Cu atom in our test against measurement. So it makes Cu₂O unstable against CuO and Cu, though the real one is stable.", "Without a U, the gap in r²SCAN+rVV10 of a compound with moments on an open d shell can be several times too narrow.", "r²SCAN+rVV10 can choose the wrong magnetic order, or give one to a crystal that really has none."], "caution": "The crystal's structure or ground state is in some doubt; see the notes after the results.", "values": {"filled_shells": {"N 2p": {"electrons_per_atom": 3.6, "centre_eV": -5.57, "lower_mark_eV": -8.7, "upper_mark_eV": -1.6}, "H 1s": {"electrons_per_atom": 0.5, "centre_eV": -6.18, "lower_mark_eV": -9.0, "upper_mark_eV": -3.0}, "Cu 3d": {"electrons_per_atom": 9.3, "centre_eV": -1.97, "lower_mark_eV": -4.3, "upper_mark_eV": -0.5}, "C 2p": {"electrons_per_atom": 2.2, "centre_eV": -5.97, "lower_mark_eV": -8.5, "upper_mark_eV": -2.7}, "O 2p": {"electrons_per_atom": 4.8, "centre_eV": -4.18, "lower_mark_eV": -8.2, "upper_mark_eV": -1.3}}, "shares_within_0.3_eV_of_the_valence_band_top_percent": {"Cu 3d": 46, "O 2p": 37, "N 2p": 9, "C 2p": 3, "H 1s": 1, "the rest": 5}, "shares_within_0.3_eV_of_the_conduction_band_bottom_percent": {"Cu 3d": 62, "O 2p": 21, "N 2p": 9, "C 2p": 2, "H 1s": 1, "the rest": 6}, "shares_of_the_highest_filled_state_percent": {"Cu 3d": 59, "O 2p": 36, "C 2p": 1, "N 2p": 1, "the rest": 3}, "shares_of_the_lowest_empty_state_percent": {"Cu 3d": 64, "O 2p": 19, "N 2p": 7, "C 2p": 2, "H 1s": 2, "the rest": 6}, "other_spins_edge_below_the_valence_band_top_eV": 0.04, "other_spins_edge_above_the_conduction_band_bottom_eV": 2.63, "top_and_bottom_have_opposite_spins": false}, "structure": {"cell": {"a": 5.664, "b": 9.86, "c": 11.758, "beta": 99.49}, "sites": [["N", "4e", 0.0455, 0.1514, 0.2478], ["H", "4e", 0.0134, 0.5111, 0.3882], ["H", "4e", -0.0671, 0.2095, 0.287], ["H", "4e", -0.0266, 0.5441, 0.8086], ["H", "4e", 0.267, 0.6078, 0.3745], ["H", "4e", 0.1465, 0.0624, 0.4106], ["H", "4e", 0.3498, 0.2342, 0.9533], ["H", "4e", 0.4047, 0.6864, 0.5826], ["Cu", "4e", 0.3384, 0.2399, 0.7303], ["C", "4e", -0.0008, 0.2039, 0.0402], ["C", "4e", 0.0735, 0.6129, 0.3688], ["C", "4e", 0.116, 0.0317, 0.3199], ["C", "4e", 0.3486, 0.5272, 0.7919], ["O", "4e", 0.1167, 0.7036, 0.5593], ["O", "4e", 0.1926, 0.2276, 0.5678], ["O", "4e", 0.374, 0.6548, 0.806], ["O", "4e", 0.4183, 0.1851, 0.894], ["O", "4e", 0.4973, 0.0504, 0.2594]], "relaxed_in": "r²SCAN+rVV10", "starting_structure": "a measured one from the Crystallography Open Database"}, "ground_state": {"method": "r²SCAN+rVV10", "program": "our DFT code", "energy_above_hull_meV_per_atom": 144, "magnetic_order": "ferromagnetic", "kind_of_order_is_decided_in_this_method": false}, "notes_on_the_results": {"notes": ["The remaining notes are on the crystal's structure and ground state.", "The crystal's relaxation moved far from the starting structure.", "Its volume ends 7% smaller and its cell's a ends 14% shorter than in the measured structure from which it began. The calculation leaves out thermal and zero-point expansion.", "The magnetic order is undecided, since the lowest states are too close to rank with confidence.", "The gap depends on the order: in r²SCAN+rVV10 and on the same k-points, another state, with opposed spins and no net moment, has a gap that is 0.15 eV wider."]}, "run_times": {"this_property": ["Our DFT code, r²SCAN+rVV10 single point with density of states (72 atoms, 45 k-points, 300-point k-mesh for the density of states, spin-polarised): 6.9 min on 16 vCPUs (AMD EPYC)."]}}